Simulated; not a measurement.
{"material": "P6₃/mmc Ta₄AlC₃(0001) on P-3m1 Sb₂Te(0001)", "family": "joints between two conductors", "design": {"substrate": "Sb2Te", "film": "Ta4AlC3", "fit": 1}, "method": "One abrupt interface between two stoichiometric slabs in vacuum, at 0 K, with the film strained to the substrate. Indices are on the axes of each space group's standard setting. Each crystal was relaxed beforehand in r²SCAN+rVV10 in VASP. The learned potential PET-MAD ranked its faces and endings, and with D3 chose the arrangement, and but for magnetic metals and some other magnets set the film's thinning and inner displacements and each slab's far face, which DFT holds as they are. r²SCAN+rVV10 in our DFT code (PAW, 480 eV, dipole correction) relaxed up to 6 Å on each side of the interface, and the same atoms of each slab alone, for up to three pairs of endings. The values are those of the pair with the highest work of separation less the cost of its two cuts, which is the potential's less what the bare slabs gain in DFT.", "check_against_measurements": {"summary": "The works were compared with published values for 30 pairs. The 6 pairs of solid elements, whose values rest on estimated surface energies, were 0.27 J/m² off (root mean square), but the 24 of a metal on a carbide, nitride or boride, mostly measured as liquid drops and then raised by 28% (the median by which the solid metals' calculated surface energies exceed their liquids' measured surface tensions), were 1.3 J/m² too high on average, and their differences hardly beat predicting none (1.15 against 1.26 J/m²). The work functions of 41 faces, nearly all of elements, were 0.31 eV off, and 0.11 eV too low on average. Works between other compounds, and the distance, are unchecked. About a fifth of the library was added after this comparison: most of its magnets, ordered alloys and semimetals, every crystal of over 24 atoms, and those with Pr, Nd or a noble gas.", "properties": {"work of separation": {"bar": "missed, with an error in a change of 1.18 J/m², against a bar of 0.45 and 1.44 for predicting no change", "least_change_taken_as_resolved": "1.45 J/m²"}, "contact potential": {"bar": "missed, with an error in a change of 0.41 eV, against a bar of 0.30 and 0.82 for predicting no change", "least_change_taken_as_resolved": "0.45 eV"}}}, "warnings": ["Nothing tests whether the two crystals would react, or whether this interface could be grown. Other faces, endings or oxygen contents can give very different values."], "substrate": {"formula": "Sb2Te", "space_group": "P-3m1", "lattice_lengths_A": [4.316, 4.316, 17.768], "face": "(0001)", "cells_in_the_ending": 1, "outer_planes_before_relaxing": "Sb, Sb at 1.5 Å", "bare_work_function_eV": 4.34}, "film": {"formula": "Ta4AlC3", "space_group": "P6_3/mmc", "lattice_lengths_A": [3.118, 3.118, 24.13], "face": "(0001)", "cells_in_the_ending": 1, "outer_planes_before_relaxing": "Ta, C at 1.2 Å, Ta at 2.5 Å", "note": "The lattice lengths are the unstrained crystal's, and the bare levels the strained film's.", "bare_work_function_eV": 4.94}, "fit": "13 cells of Ta₄AlC₃(0001) on 7 of Sb₂Te(0001), with [52-70] along [5-4-10], in 112.9 Å² and 167 atoms; the film is strained by +1.6% and +1.6% in the plane and −1.3% along its normal", "values": {"work_of_separation_J_per_m2": 1.82, "shortest_distance_across_A": 2.73, "contact_potential_eV": 0.59}, "standard_errors": {}, "definitions": {"work_of_separation_J_per_m2": "The energy to part the interface into two relaxed slabs, with the film still strained.", "shortest_distance_across_A": "The shortest distance between an atom of the substrate and one of the film.", "contact_potential_eV": "The film's work function less the substrate's, on the bare faces that join."}, "search": ["the learned potential PET-MAD, with D3's dispersion, relaxed 64 placings of 4 pairs of endings, and has a work of separation of 2.21 J/m² for this one", "Sb₂Te ends, before relaxing and in one cell of its face, in Sb, Sb at 1.5 Å", "Ta₄AlC₃ ends, before relaxing and in one cell of its face, in Ta, C at 1.2 Å, Ta at 2.5 Å"], "other_endings": ["in the same DFT with Sb₂Te ending in Te, Sb at 1.7 Å, which ranks 0.11 J/m² behind: contact potential +0.54 eV and work of separation 1.71 J/m² (its joined cell's furthest atom, of Te, moved 0.42 Å)", "in the same DFT with Ta₄AlC₃ ending in Al, Ta at 2.2 Å, which ranks 0.44 J/m² behind: contact potential +0.05 eV and work of separation 1.38 J/m² (its joined cell's furthest atom, of Sb, moved 0.27 Å)"], "bonding": "shortest distance across 2.73 Å (Ta–Sb, the film's atom first); contacts within 1.17 times their covalent radii and 0.7 Å of both atoms' shortest: Ta–Sb 16.8 per nm² at 2.73–3.40 Å", "structure": {"cell_A": [[-2.158, 11.213, 0.0], [-8.631, -7.475, 0.0], [0.0, 0.0, 40.32]], "symbols": "Te Sb Te Sb Te Sb Sb Sb Sb Te Sb Te Sb Te Sb Sb Sb Sb Te Sb Te Sb Te Sb Sb Sb Sb Te Sb Te Sb Te Sb Sb Sb Sb Te Sb Te Sb Te Sb Sb Sb Sb Te Sb Te Sb Te Sb Sb Sb Sb Te Sb Te Sb Te Sb Sb Sb Sb Al Ta C Ta C Ta C Ta Al Ta C Ta C Ta C Ta Al Ta C Ta C Ta C Ta Al Ta C Ta C Ta C Ta Al Ta C Ta C Ta C Ta Al Ta C Ta C Ta C Ta Al Ta C Ta C Ta C Ta Al Ta C Ta C Ta C Ta Al Ta C Ta C Ta C Ta Al Ta C Ta C Ta C Ta Al Ta C Ta C Ta C Ta Al Ta C Ta C Ta C Ta Al Ta C Ta C Ta C Ta", "substrate_atoms": 63, "positions_from_the_learned_potential_A": [[-6.47, -1.24, 6.61], [-4.31, -2.49, 8.29], [-6.47, -3.74, 10.25], [-6.47, -1.25, 12.17], [-4.32, -2.49, 13.86], [-6.47, -3.74, 16.41], [-6.46, -1.23, 18.03], [-4.33, -2.49, 19.98], [-6.56, -3.91, 21.68], [-8.63, 2.49, 6.61], [-6.47, 1.25, 8.29], [-8.63, 0.0, 10.25], [-8.63, 2.49, 12.17], [-6.47, 1.25, 13.86], [-8.63, 0.0, 16.41], [-8.64, 2.5, 17.92], [-6.5, 1.26, 19.96], [-8.7, -0.07, 21.67], [-4.32, 2.49, 6.61], [-2.15, 1.25, 8.29], [-4.32, 0.0, 10.25], [-4.32, 2.49, 12.17], [-2.16, 1.25, 13.86], [-4.32, 0.0, 16.41], [-4.3, 2.46, 18.01], [-2.15, 1.25, 19.97], [-4.32, 0.05, 21.43], [-6.47, 6.23, 6.61], [-4.31, 4.99, 8.29], [-6.47, 3.74, 10.25], [-6.47, 6.23, 12.17], [-4.32, 4.98, 13.86], [-6.47, 3.74, 16.41], [-6.49, 6.22, 17.94], [-4.33, 5.01, 20.06], [-6.58, 3.85, 21.71], [-8.63, -4.98, 6.61], [-8.63, 4.99, 8.29], [-8.63, -7.47, 10.25], [-8.63, -4.98, 12.17], [-8.63, 4.98, 13.86], [0.0, 0.0, 16.41], [-8.61, -4.99, 17.93], [-8.63, 4.97, 19.88], [-10.63, 3.77, 21.72], [-2.16, 6.23, 6.61], [-8.63, -2.49, 8.29], [-2.16, 3.74, 10.25], [-2.16, 6.23, 12.17], [-8.63, -2.49, 13.86], [-2.16, 3.74, 16.41], [-2.17, 6.24, 18.0], [-8.66, -2.53, 20.06], [-2.2, 3.81, 21.7], [-2.16, -1.24, 6.61], [-2.15, 8.73, 8.29], [-4.32, 7.48, 10.25], [-2.16, -1.25, 12.17], [-2.16, 8.72, 13.86], [-4.32, 7.48, 16.41], [-2.19, -1.24, 18.02], [-2.12, 8.71, 20.03], [-4.22, 7.45, 21.67], [-8.64, 4.83, 33.71], [-7.99, -5.33, 31.54], [-6.33, -4.56, 30.37], [-8.65, 4.83, 29.1], [-7.99, -5.33, 27.79], [-6.33, -4.59, 26.48], [-8.65, 4.83, 25.15], [-7.99, -5.31, 24.03], [-7.32, 1.96, 33.71], [-8.82, 3.01, 31.54], [-7.16, 3.77, 30.37], [-7.32, 1.95, 29.1], [-8.81, 3.01, 27.79], [-7.18, 3.79, 26.48], [-7.32, 1.96, 25.21], [-8.82, 3.01, 24.03], [-5.49, 4.54, 33.71], [-6.99, 5.6, 31.54], [-5.33, 6.36, 30.37], [-5.49, 4.54, 29.1], [-6.99, 5.59, 27.8], [-5.34, 6.34, 26.48], [-5.49, 4.54, 25.19], [-6.98, 5.61, 24.05], [-5.99, -0.92, 33.71], [-7.49, 0.13, 31.54], [-5.83, 0.9, 30.37], [-5.99, -0.92, 29.1], [-7.5, 0.13, 27.8], [-5.83, 0.91, 26.51], [-5.99, -0.91, 25.26], [-7.5, 0.12, 24.13], [-4.16, 1.67, 33.71], [-5.66, 2.72, 31.54], [-4.0, 3.49, 30.37], [-4.16, 1.67, 29.1], [-5.67, 2.74, 27.8], [-4.0, 3.5, 26.49], [-4.17, 1.66, 25.25], [-5.66, 2.72, 24.1], [-2.34, 4.26, 33.71], [-3.84, 5.31, 31.54], [-2.18, 6.07, 30.37], [-2.34, 4.25, 29.1], [-3.83, 5.31, 27.8], [-2.18, 6.07, 26.47], [-2.34, 4.26, 25.21], [-3.82, 5.32, 24.01], [-4.66, -3.79, 33.71], [-6.16, -2.74, 31.54], [-4.5, -1.98, 30.37], [-4.66, -3.8, 29.1], [-6.17, -2.76, 27.8], [-4.5, -1.98, 26.52], [-4.67, -3.8, 25.23], [-6.16, -2.74, 24.13], [-2.83, -1.21, 33.71], [-4.34, -0.15, 31.54], [-2.67, 0.61, 30.37], [-2.84, -1.21, 29.1], [-4.33, -0.15, 27.81], [-2.67, 0.61, 26.5], [-2.84, -1.21, 25.26], [-4.34, -0.15, 24.13], [-1.01, 1.38, 33.71], [-2.51, 2.43, 31.54], [-0.85, 3.2, 30.37], [-1.01, 1.38, 29.1], [-2.5, 2.44, 27.8], [-0.83, 3.2, 26.47], [-1.01, 1.38, 25.2], [-2.52, 2.45, 24.1], [-7.81, -3.51, 33.71], [-9.32, -2.45, 31.54], [-7.65, -1.69, 30.37], [-7.82, -3.51, 29.1], [-9.32, -2.46, 27.8], [-7.66, -1.69, 26.51], [-7.82, -3.5, 25.2], [-9.33, -2.44, 24.03], [-3.66, 7.13, 33.71], [-5.17, 8.18, 31.54], [-3.5, 8.95, 30.37], [-3.67, 7.13, 29.1], [-5.15, 8.17, 27.8], [-3.48, 8.95, 26.5], [-3.67, 7.12, 25.22], [-5.15, 8.19, 24.14], [-10.47, 2.24, 33.71], [-1.18, -0.44, 31.54], [-10.31, 4.06, 30.37], [-10.47, 2.24, 29.1], [-1.16, -0.44, 27.8], [-10.28, 4.07, 26.47], [-10.48, 2.24, 25.19], [-1.19, -0.43, 24.1], [-9.14, -0.63, 33.71], [-2.01, 7.9, 31.54], [-8.98, 1.19, 30.37], [-9.14, -0.63, 29.1], [-2.0, 7.89, 27.8], [-8.99, 1.21, 26.48], [-9.16, -0.63, 25.22], [-2.01, 7.88, 24.03]], "relaxed_positions_A": [[-6.47, -1.24, 6.61], [-4.31, -2.49, 8.29], [-6.47, -3.74, 10.25], [-6.47, -1.25, 12.17], [-4.32, -2.49, 13.86], [-6.47, -3.74, 16.41], [-6.43, -1.17, 18.09], [-4.33, -2.48, 20.02], [-6.62, -3.92, 21.91], [-8.63, 2.49, 6.61], [-6.47, 1.25, 8.29], [-8.63, 0.0, 10.25], [-8.63, 2.49, 12.17], [-6.47, 1.25, 13.86], [-8.63, 0.0, 16.41], [-8.63, 2.51, 17.92], [-6.41, 1.22, 20.01], [-8.51, -0.07, 21.83], [-4.32, 2.49, 6.61], [-2.15, 1.25, 8.29], [-4.32, 0.0, 10.25], [-4.32, 2.49, 12.17], [-2.16, 1.25, 13.86], [-4.32, 0.0, 16.41], [-4.3, 2.46, 18.02], [-2.19, 1.19, 20.02], [-4.32, -0.02, 21.55], [-6.47, 6.23, 6.61], [-4.31, 4.99, 8.29], [-6.47, 3.74, 10.25], [-6.47, 6.23, 12.17], [-4.32, 4.98, 13.86], [-6.47, 3.74, 16.41], [-6.5, 6.23, 17.92], [-4.32, 5.15, 20.35], [-6.51, 4.09, 21.97], [-8.63, -4.98, 6.61], [-8.63, 4.99, 8.29], [-8.63, -7.47, 10.25], [-8.63, -4.98, 12.17], [-8.63, 4.98, 13.86], [0.0, 0.0, 16.41], [-8.62, -4.99, 17.92], [-8.64, 4.93, 20.09], [-10.7, 3.8, 21.86], [-2.16, 6.23, 6.61], [-8.63, -2.49, 8.29], [-2.16, 3.74, 10.25], [-2.16, 6.23, 12.17], [-8.63, -2.49, 13.86], [-2.16, 3.74, 16.41], [-2.16, 6.24, 17.96], [-8.75, -2.59, 20.38], [-2.3, 3.74, 21.87], [-2.16, -1.24, 6.61], [-2.15, 8.73, 8.29], [-4.32, 7.48, 10.25], [-2.16, -1.25, 12.17], [-2.16, 8.72, 13.86], [-4.32, 7.48, 16.41], [-2.23, -1.24, 18.06], [-2.0, 8.69, 20.35], [-4.23, 7.62, 21.84], [-8.62, 4.93, 33.97], [-7.96, -5.23, 31.8], [-6.3, -4.46, 30.63], [-8.62, 4.93, 29.36], [-7.96, -5.23, 28.05], [-6.3, -4.46, 26.72], [-8.62, 4.93, 25.42], [-7.97, -5.22, 24.28], [-7.29, 2.06, 33.97], [-8.79, 3.11, 31.8], [-7.13, 3.88, 30.63], [-7.29, 2.06, 29.36], [-8.79, 3.11, 28.05], [-7.14, 3.88, 26.72], [-7.3, 2.07, 25.45], [-8.79, 3.1, 24.29], [-5.46, 4.65, 33.97], [-6.97, 5.7, 31.8], [-5.3, 6.46, 30.63], [-5.47, 4.64, 29.36], [-6.97, 5.7, 28.05], [-5.31, 6.46, 26.72], [-5.46, 4.64, 25.43], [-6.94, 5.71, 24.3], [-5.96, -0.82, 33.97], [-7.46, 0.24, 31.8], [-5.8, 1.0, 30.63], [-5.96, -0.82, 29.36], [-7.47, 0.24, 28.05], [-5.8, 1.01, 26.73], [-5.96, -0.81, 25.47], [-7.47, 0.24, 24.34], [-4.14, 1.77, 33.97], [-5.64, 2.82, 31.8], [-3.98, 3.59, 30.63], [-4.14, 1.77, 29.36], [-5.64, 2.83, 28.05], [-3.98, 3.6, 26.72], [-4.14, 1.77, 25.46], [-5.63, 2.81, 24.31], [-2.31, 4.36, 33.97], [-3.81, 5.41, 31.8], [-2.15, 6.18, 30.63], [-2.31, 4.36, 29.36], [-3.81, 5.41, 28.05], [-2.15, 6.18, 26.7], [-2.31, 4.37, 25.44], [-3.78, 5.43, 24.22], [-4.63, -3.69, 33.97], [-6.14, -2.64, 31.8], [-4.47, -1.87, 30.63], [-4.64, -3.69, 29.36], [-6.14, -2.64, 28.05], [-4.48, -1.87, 26.73], [-4.64, -3.69, 25.45], [-6.12, -2.63, 24.32], [-2.81, -1.1, 33.97], [-4.31, -0.05, 31.8], [-2.65, 0.71, 30.63], [-2.81, -1.11, 29.36], [-4.31, -0.05, 28.06], [-2.64, 0.72, 26.73], [-2.81, -1.1, 25.46], [-4.3, -0.04, 24.32], [-0.98, 1.48, 33.97], [-2.48, 2.54, 31.8], [-0.82, 3.3, 30.63], [-0.99, 1.48, 29.36], [-2.48, 2.54, 28.05], [-0.81, 3.31, 26.71], [-0.98, 1.48, 25.45], [-2.48, 2.55, 24.33], [-7.79, -3.4, 33.97], [-9.29, -2.35, 31.8], [-7.63, -1.59, 30.63], [-7.79, -3.41, 29.36], [-9.29, -2.35, 28.05], [-7.64, -1.59, 26.72], [-7.79, -3.4, 25.42], [-9.31, -2.33, 24.22], [-3.64, 7.23, 33.97], [-5.14, 8.29, 31.8], [-3.48, 9.05, 30.63], [-3.64, 7.23, 29.36], [-5.13, 8.28, 28.05], [-3.47, 9.05, 26.72], [-3.63, 7.22, 25.45], [-5.12, 8.29, 24.34], [-10.44, 2.35, 33.97], [-1.16, -0.34, 31.8], [-10.28, 4.16, 30.63], [-10.45, 2.34, 29.36], [-1.15, -0.34, 28.05], [-10.28, 4.17, 26.72], [-10.45, 2.34, 25.43], [-1.15, -0.33, 24.32], [-9.12, -0.53, 33.97], [-1.99, 8.0, 31.8], [-8.96, 1.29, 30.63], [-9.12, -0.53, 29.36], [-1.98, 7.99, 28.05], [-8.97, 1.3, 26.71], [-9.13, -0.53, 25.44], [-1.98, 7.97, 24.23]], "largest_force_eV_per_A": 0.06}, "run_times": ["structure search with the learned potential PET-MAD and D3 (167 atoms): 228 s on 16 vCPUs (AMD EPYC).", "r²SCAN+rVV10 relaxation of a slab in our DFT code, 7 runs (63 to 167 atoms): 30 to 1,410 s each on 16 vCPUs (AMD EPYC).", "r²SCAN+rVV10 single point of a slab in our DFT code, 3 runs (167 atoms): 229 to 383 s each on 60 vCPUs (AMD EPYC).", "r²SCAN+rVV10 single point of a slab in our DFT code, 4 runs (63 to 104 atoms): 42 to 247 s each on 16 vCPUs (AMD EPYC, Intel Xeon)."]}